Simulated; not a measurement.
{"formula": "LiMn2O2(SO4)2", "space_group": "P1", "property": "relaxed structure and formation energy", "method": {"name": "r²SCAN+U (U = 1.7 eV on Mn)", "program": "dft", "known_error": "On oxides and halides with a U in our tests, it missed measured formation enthalpies by 0.03 eV per atom and volumes by 1% on average. Its competing phases and elements may have used any of our builds. Put on one zero, their energies agreed within 0.13 meV per atom in nine of ten, but about one magnetic run in fifty ended in another state."}, "notes": ["The hull is built from a list of measured and predicted phases of these elements, in the same method. Most of those were relaxed by a learned potential and then loosely by DFT, which in a few left the potential's cell as it was.", "The energies of the metals with a U, and of O₂, F₂ and Cl₂, each have a shift that is fitted to measured formation enthalpies.", "A label such as Mn1 counts that element's sites, in the structure's order.", "The formation energy is relative to bcc Li, Mn's fitted energy, orthorhombic S₈ and O₂'s fitted energy.", "Our list of phases has no other structure of this formula, so none was compared.", "Its gap is called direct or indirect in the zone of the magnetic cell, which is twice as large as the crystal's primitive cell and folds its bands.", "In our tests on oxides, the gap in r²SCAN with a U missed measured ones by 0.5 eV on average, and was about as often too wide as too narrow.", "r²SCAN+U can choose the wrong magnetic order, or give one to a crystal that really has none."], "caution": "Some of these results are doubtful; see the notes after them.", "structure": {"cell": {"a": 5.265, "b": 5.36, "c": 6.738, "alpha": 105.32, "beta": 105.32, "gamma": 98.6}, "sites": [["Li", "1a", 0, 0, 0], ["Mn", "1a", 0.7784, 0.3959, 0.8285], ["Mn", "1a", 0.79, 0.4078, 0.3336], ["S", "1a", 0.1271, 0.0676, 0.5785], ["S", "1a", 0.4573, 0.7431, 0.0898], ["O", "1a", 0.1047, 0.2654, 0.4603], ["O", "1a", 0.046, 0.7988, 0.4241], ["O", "1a", 0.1799, 0.6941, 0.9392], ["O", "1a", 0.4055, 0.1237, 0.7223], ["O", "1a", 0.5255, 0.0106, 0.2459], ["O", "1a", 0.4642, 0.5341, 0.196], ["O", "1a", 0.657, 0.727, 0.9664], ["O", "1a", 0.713, 0.4915, 0.586], ["O", "1a", 0.8629, 0.3149, 0.0788], ["O", "1a", 0.9452, 0.0934, 0.718]], "relaxed_in": "r²SCAN+U (U = 1.7 eV on Mn)", "before_relaxation": {"source": "a calculated one from the Alexandria database", "space_group": "P1", "cell": {"a": 5.316, "b": 5.449, "c": 6.907, "alpha": 106.44, "beta": 106.19, "gamma": 97.11}, "sites": [["Li", "1a", 0, 0, 0], ["Mn", "1a", 0.7288, 0.3682, 0.7464], ["Mn", "1a", 0.7365, 0.3801, 0.2544], ["S", "1a", 0.0673, 0.0176, 0.5016], ["S", "1a", 0.4019, 0.7266, 0], ["O", "1a", 0.0082, 0.1565, 0.3389], ["O", "1a", 0.035, 0.7369, 0.3871], ["O", "1a", 0.1251, 0.6411, 0.8429], ["O", "1a", 0.3421, 0.1271, 0.6523], ["O", "1a", 0.426, 0.0058, 0.1247], ["O", "1a", 0.4354, 0.5596, 0.1381], ["O", "1a", 0.6123, 0.7127, 0.8923], ["O", "1a", 0.6452, 0.4488, 0.4992], ["O", "1a", 0.8199, 0.2987, 0.0023], ["O", "1a", 0.8744, 0.0502, 0.625]]}}, "values": {"formation_energy_eV_per_atom": -1.733, "energy_above_hull_meV_per_atom": 76, "band_gap_eV": 0.25, "gap_is_direct": true, "least_direct_gap_eV": 0.25, "density_g_per_cm3": 3.29, "volume_Å3_per_atom": 11.46, "magnetic_order": "antiferromagnetic", "kind_of_order_is_decided_in_this_method": true, "net_moment_μB_per_formula_unit": 0.0, "dimensions_of_bonding": 3, "is_polar": true, "nearest_neighbours_Å": {"S–O": 1.46, "Mn–O": 1.8, "Li–O": 1.94}, "neighbours": {"Li": "4 O at 1.94 to 2.07 Å [LiO₄, with angles of 81 to 174°]", "Mn1 and Mn2": "6 O at 1.80 to 2.26 Å [MnO₆ octahedron, uneven bonds, angles 82 to 98°]", "S1 and S2": "4 O at 1.46 to 1.51 Å", "O1, O2, O4, O5 and O6": "1 S at 1.46 to 1.49 Å and 1 Mn at 2.01 to 2.20 Å (S–O–Mn 128 to 145°)", "O3, O7 and O10": "1 S at 1.48 to 1.51 Å, 1 Li at 2.02 to 2.07 Å and 1 Mn at 2.02 to 2.26 Å", "O8": "2 Mn at 1.80 and 1.81 Å (138° apart)", "O9": "2 Mn at 1.81 and 1.82 Å and 1 Li at 1.94 Å"}, "shortest_distances_of_other_pairs_Å": {"Li–Mn": 2.92, "Mn–Mn": 3.37}, "lowest_mixture_of_other_formulas": [{"formula": "Mn2(SO4)3", "space_group": "P2_1/c", "share_of_atoms": 0.567, "formation_energy_eV_per_atom": -1.668, "structure_is_from": "the Materials Project"}, {"formula": "Li2SO4", "space_group": "P2_1/c", "share_of_atoms": 0.233, "formation_energy_eV_per_atom": -2.128, "structure_is_from": "the Materials Project"}, {"formula": "MnO2", "space_group": "P4_2/mnm", "share_of_atoms": 0.2, "formation_energy_eV_per_atom": -1.836, "structure_is_from": "the Materials Project"}], "energy_above_that_mixture_meV_per_atom": 76}, "notes_on_the_results": {"notes": ["DFT reaches this structure both by itself and after a learned potential has taken the relaxation's first steps. No distortion of lower symmetry was looked for, except any that an order of spins or orbitals brings, so the crystal may be unstable against one.", "The crystal's relaxation moved far from the starting structure.", "Through its 4 O, Li shares edges with 2 Mn, and corners with 1 Mn and 3 S. Through its 6 O, Mn1 shares edges with 2 Li, and corners with 2 Mn (Mn–O–Mn 137 to 138°) and 4 S. Through its 6 O, Mn2 shares corners with 1 Li, 2 Mn (Mn–O–Mn 137 to 138°) and 4 S. Through its 4 O, S1 shares corners with 1 Li and 4 Mn. Through its 4 O, S2 shares corners with 2 Li and 4 Mn.", "Occupations of the d shells' natural orbitals, out of 1 for each spin, with U = 1.7 eV on Mn: Mn1, majority 1.00, 0.99, 0.98, 0.88, 0.49 and minority 0.26, 0.13, 0.10 × 2, 0.05; Mn2, majority 1.00, 0.99, 0.98, 0.89, 0.49 and minority 0.25, 0.12, 0.10, 0.09, 0.05.", "The electrons with a U may settle in several states, and this is the lowest that a search found in this cell."]}, "run_times": {"relaxation_and_ground_state": ["The learned potential PET-OMat, first guess at the structure, which DFT may not use (15 atoms): 11 s on 4 vCPUs (Intel Xeon).", "r²SCAN+U single point, 37 runs (spin-polarised): from 9 s (15 atoms, 60 k-points) to 9.8 min (60 atoms, 90 k-points) on 16 vCPUs, summing to 39 min.", "r²SCAN+U search for the lowest filling of the orbitals, 3 runs (spin-polarised, light settings): from 28 s (15 atoms, 18 k-points) to 53 s (30 atoms, 12 k-points) on 4 vCPUs (Intel Xeon), summing to 1.9 min.", "r²SCAN+U relaxation, 9 runs (spin-polarised): from 32 s (15 atoms, 100 k-points, 8 steps) to 7.3 min (60 atoms, 60 k-points, 9 steps) on 16 vCPUs, summing to 24 min.", "r²SCAN+U single point with band energies, 2 runs (30 atoms, 140 k-points, spin-polarised): 43 s (bands at 60 k-points) and 4.8 min (bands at 227 k-points) on 16 vCPUs.", "Together these used 19 vCPU-hours."]}}